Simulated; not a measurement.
{"formula": "K3MoF6", "space_group": "Fm-3m", "property": "Bader charges", "method": {"name": "r²SCAN+U (U = 2.7 eV on Mo), with Bader's analysis of the density", "program": "our DFT code", "known_error": "In our tests on over 100 crystals, our DFT code's and VASP's mean charges of an element differed by 0.01 e in the median, and by about 0.3 e at most, in perchlorates, where our DFT code's match a calculation with all the electrons."}, "notes": ["A Bader charge is not an oxidation state: in a salt it's usually smaller, and in an alloy it also counts how the atoms share the space.", "Our own script averages the atoms' charges, and gives any maximum of the density on a bond between two like atoms of a non-metal or metalloid to those atoms.", "The remaining notes are on the crystal's structure and ground state.", "A real form can lie above another if it is made at high pressure or temperature. DFT can also misrank two forms, as r²SCAN puts rutile above anatase, and hcp Co above bcc.", "The gap in r²SCAN+U may be too narrow, but a U on Mo or W can also open a gap in a crystal that is really a metal.", "r²SCAN+U can choose the wrong magnetic order, or give one to a crystal that really has none."], "caution": "The crystal's structure or ground state is in some doubt; see the notes after the results.", "values": {"mean_charges_e": {"K": 0.91, "Mo": 2.14, "F": -0.81}, "mean_basin_volumes_Å3": {"K": 21.2, "Mo": 12.5, "F": 17.9}}, "structure": {"cell": {"a": 9.022}, "sites": [["K", "4a", 0, 0, 0], ["K", "8c", 0.25, 0.25, 0.25], ["Mo", "4b", 0.5, 0.5, 0.5], ["F", "24e", 0.2725, 0, 0]], "relaxed_in": "r²SCAN+U (U = 2.7 eV on Mo)", "starting_structure": "a calculated one from the Materials Project"}, "ground_state": {"method": "r²SCAN+U", "program": "our DFT code", "energy_above_hull_meV_per_atom": 55, "magnetic_order": "ferromagnetic", "kind_of_order_is_decided_in_this_method": false}, "notes_on_the_results": {"notes": ["The remaining notes are on the crystal's structure and ground state.", "The crystal lies 55 meV per atom above another structure of this formula, one from our own calculations in space group P2_1/c.", "The magnetic order is undecided, since the lowest states are too close to rank with confidence.", "The gap depends on the order: in r²SCAN+U and on the same k-points, another state, with opposed spins and no net moment, has a gap that is 0.08 eV wider."]}, "run_times": {"this_property": ["Our DFT code, r²SCAN+U single point with Bader charges (10 atoms, 6×6×6 k-mesh, spin-polarised): 12 s on 4 vCPUs (AMD EPYC)."]}}